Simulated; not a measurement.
{"formula": "Rb2Al2Si3O10", "space_group": "Fdd2", "property": "electronic permittivity and Born charges", "method": {"name": "HSE06 perturbation theory, with the ions held, on the structure from r²SCAN", "program": "dft", "known_error": "In our tests of HSE06 on 19 crystals without moments, the electronic permittivity was typically 2% from the measured one, and at worst 35% too low."}, "notes": ["The indices and the reflectance, at normal incidence, hold well below the gap and above the vibrations, and the polarisability is by Clausius and Mossotti's relation. A single permittivity is a mean over directions, and the single index and the reflectance follow from the mean electronic permittivity. The principal indices are listed lowest first, and the birefringence is their spread.", "Tensors have x along a and y in the plane of a and b, and a Born tensor is that of the atom at its site's listed position, with a row for each direction of the field. An element's sites are numbered in the structure's order.", "The structure's stability wasn't tested in HSE06.", "The remaining notes are on the crystal's structure and ground state.", "The gap in r²SCAN is typically 20 to 30% too narrow, by our tests."], "values": {"electronic_permittivity": 2.27, "refractive_index": 1.51, "principal_refractive_indices": [1.501, 1.505, 1.516], "birefringence": 0.016, "reflectance_below_the_gap": 0.041, "electronic_polarisability_Å3_per_formula_unit": 18.6, "electronic_permittivity_tensor": [[2.25, 0, 0], [0, 2.27, 0], [0, 0, 2.3]], "born_charges_e": [{"site": "Rb", "mean": 1.25, "tensor": [[1.26, 0.01, 0], [0, 1.25, 0.02], [0, 0.02, 1.23]]}, {"site": "Al", "mean": 2.62, "tensor": [[2.46, 0.48, -0.04], [0.22, 2.74, 0.05], [0.12, 0.02, 2.65]]}, {"site": "Si1", "mean": 3.08, "tensor": [[2.83, -0.09, 0], [0.06, 2.78, 0], [0, 0, 3.64]]}, {"site": "Si2", "mean": 2.97, "tensor": [[3.03, -0.16, 0.01], [-0.45, 2.87, 0], [0.03, 0.15, 3.0]]}, {"site": "O1", "mean": -1.68, "tensor": [[-1.23, -0.32, 0.22], [-0.28, -1.69, 0.4], [0.23, 0.52, -2.12]]}, {"site": "O2", "mean": -1.66, "tensor": [[-1.97, -0.27, 0.43], [-0.17, -1.43, 0.22], [0.51, 0.25, -1.59]]}, {"site": "O3", "mean": -1.68, "tensor": [[-1.9, -0.5, -0.08], [-0.49, -1.88, -0.05], [-0.06, -0.04, -1.26]]}, {"site": "O4", "mean": -1.71, "tensor": [[-1.67, 0.26, -0.62], [0.33, -1.18, 0.22], [-0.7, 0.17, -2.28]]}, {"site": "O5", "mean": -1.64, "tensor": [[-1.4, 0.07, 0.15], [0.19, -2.07, -0.4], [0.17, -0.46, -1.44]]}]}, "structure": {"cell": {"a": 17.266, "b": 18.605, "c": 6.522}, "sites": [["Rb", "16b", 0.0464, 0.187, 0], ["Al", "16b", 0.04, 0.0933, 0.4887], ["Si", "8a", 0, 0, 0.8714], ["Si", "16b", 0.1022, 0.4668, 0.7471], ["O", "16b", 0.0452, 0.0595, 0.7384], ["O", "16b", 0.0548, 0.4175, 0.9058], ["O", "16b", 0.0599, 0.1861, 0.4813], ["O", "16b", 0.0633, 0.459, 0.5171], ["O", "16b", 0.1033, 0.0501, 0.317]], "relaxed_in": "r²SCAN", "starting_structure": "a calculated one from the Materials Project"}, "ground_state": {"method": "r²SCAN", "program": "dft", "energy_above_hull_meV_per_atom": 14, "magnetic_order": "none"}, "run_times": {"this_property": ["HSE06 single point (34 atoms, 12 k-points): 43 s on 16 vCPUs (Intel Xeon).", "HSE06 DFPT permittivity and Born charges with their ground state (34 atoms, 12 k-points, further k-points of its own for the field's response): 3.9 min on 32 vCPUs (Intel Xeon).", "Together these used 2.3 vCPU-hours."]}}